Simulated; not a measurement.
{"formula": "LaB2C", "space_group": "R-3m", "property": "Bader charges", "method": {"name": "r²SCAN, with Bader's analysis of the density", "program": "our DFT code", "known_error": "In our tests on over 100 crystals, our DFT code's and VASP's mean charges of an element differed by 0.01 e in the median, and by about 0.3 e at most, in perchlorates, where our DFT code's match a calculation with all the electrons."}, "notes": ["Sites are numbered by element in the order of the structure's list, and are given only where an element's atoms differ by 0.05 e or more.", "A Bader charge is not an oxidation state: in a salt it's usually smaller, and in an alloy it also counts how the atoms share the space.", "Our own script averages the atoms' charges, and gives any maximum of the density on a bond between two like atoms of a non-metal or metalloid to those atoms.", "Electrons between the atoms, as in an electride, count as an atom's unless the density has a maximum there."], "caution": "The crystal's structure or ground state is in some doubt; see the notes after the results.", "structure": {"cell": {"a": 6.715, "c": 11.953}, "sites": [["La", "3a", 0, 0, 0], ["La", "6c", 0, 0, 0.3099], ["B", "18g", 0.2778, 0, 0.5], ["C", "9d", 0.5, 0, 0.5]], "relaxed_in": "r²SCAN", "starting_structure": "a calculated one, made by putting other elements into a structure from the Materials Project or the Crystallography Open Database and relaxing it with the learned potential PET-OMat"}, "values": {"mean_charges_e": {"La": 1.64, "B": 0.38, "C": -2.4}, "charges_of_unlike_sites_e": {"La1": 1.68, "La2": 1.62}, "mean_basin_volumes_Å3": {"La": 19.8, "B": 8.6, "C": 14.8}}, "ground_state": {"method": "r²SCAN", "program": "our DFT code", "energy_above_hull_meV_per_atom": 22, "magnetic_order": "none"}, "notes_on_the_results": {"notes": ["The remaining notes are on the crystal's structure and ground state.", "Learned potentials relaxed some other structures of this formula and put them higher, and DFT didn't calculate them, so one may still be lower."]}, "run_times": {"this_property": ["Our DFT code, r²SCAN single point with Bader charges (12 atoms, 9×9×9 k-mesh): 22 s on 4 vCPUs (AMD EPYC)."]}}